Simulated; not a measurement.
{"formula": "HgAs2Cl6", "space_group": "C2/c", "property": "Bader charges", "method": {"name": "r²SCAN+rVV10, with Bader's analysis of the density", "program": "our DFT code", "known_error": "In our tests on over 100 crystals, our DFT code's and VASP's mean charges of an element differed by 0.01 e in the median, and by about 0.3 e at most, in perchlorates, where our DFT code's match a calculation with all the electrons."}, "notes": ["A Bader charge is not an oxidation state: in a salt it's usually smaller, and in an alloy it also counts how the atoms share the space.", "Our own script averages the atoms' charges, and gives any maximum of the density on a bond between two like atoms of a non-metal or metalloid to those atoms.", "Electrons between the atoms, as in an electride, count as an atom's unless the density has a maximum there.", "The values leave out spin–orbit coupling."], "caution": "The crystal's structure or ground state is in some doubt; see the notes after the results.", "structure": {"cell": {"a": 14.173, "b": 13.808, "c": 5.568, "beta": 109.7}, "sites": [["Hg", "4e", 0, 0.0001, 0.25], ["As", "8f", 0.1183, 0.3739, 0.603], ["Cl", "8f", 0.1205, 0.3872, 0.1964], ["Cl", "8f", 0.1009, 0.2173, 0.6036], ["Cl", "8f", 0.2205, 0.1129, 0.2027]], "relaxed_in": "r²SCAN+rVV10", "starting_structure": "a calculated one from the Alexandria database"}, "values": {"mean_charges_e": {"Hg": 0.17, "As": 1.32, "Cl": -0.47}, "mean_basin_volumes_Å3": {"Hg": 33.1, "As": 18.4, "Cl": 31.1}}, "ground_state": {"method": "r²SCAN+rVV10", "program": "our DFT code", "energy_above_hull_meV_per_atom": 95, "magnetic_order": "none"}, "notes_on_the_results": {"notes": ["The remaining notes are on the crystal's structure and ground state.", "The crystal's relaxation moved far from the starting structure."]}, "run_times": {"this_property": ["Our DFT code, r²SCAN+rVV10 single point with Bader charges (18 atoms, 200 k-points): 35 s on 16 vCPUs (Intel Xeon)."]}}